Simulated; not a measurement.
{"formula": "AgSbS2", "space_group": "C2/c", "property": "self-trapping of a carrier as a small polaron", "of": {"carrier": "electron"}, "method": {"name": "r²SCAN supercell at one k-point, searched from several distortions in PBEsol, with the carrier's self-interaction avoided by taking its energy from an orbital of the distorted, neutral cell and its forces from a run with a twentieth of it", "program": "VASP 6.6.1, with our DFT code for the permittivities", "known_error": "In 34 cases in oxides and halides, of which only three were free holes, it agreed with measurement on whether a carrier traps itself."}, "notes": ["A starting distortion around a single atom was calculated for Sb and Ag, and for no other element.", "Only a few of the crystal's bonds and sites were distorted, so a trap elsewhere isn't ruled out.", "The values leave out spin–orbit coupling.", "The remaining notes are on the crystal's structure and ground state.", "r²SCAN puts Cu's and Ag's filled d levels too high, so such a compound's gap is typically 0.6 to 1.1 eV too narrow, and can close."], "caution": "The crystal's structure or ground state is in some doubt; see the notes after the results.", "values": {"trapping_energy_eV": 0.0}, "structure": {"cell": {"a": 12.796, "b": 4.627, "c": 13.274, "beta": 98.65}, "sites": [["Ag", "4a", 0, 0, 0], ["Ag", "4e", 0, 0.4918, 0.25], ["Sb", "8f", 0.2451, 0.0244, 0.8722], ["S", "8f", 0.1087, 0.3075, 0.4142], ["S", "8f", 0.1439, 0.1522, 0.699]], "relaxed_in": "r²SCAN", "starting_structure": "a measured one from the Crystallography Open Database"}, "ground_state": {"method": "r²SCAN", "program": "our DFT code", "energy_above_hull_meV_per_atom": 0, "magnetic_order": "none"}, "notes_on_the_results": {"notes": ["The supercell has 80 atoms, and its images lie 12.8 Å apart. In that cell, at one mean-value k-point, away from Γ, VASP relaxed five starting distortions with PBEsol, in which none bound the electron, and then the likeliest of them with r²SCAN. In r²SCAN, at that k-point, the undistorted cell's lowest empty orbital is 52% on Sb, 34% on S and 14% on Ag, counting only what lies within spheres about the atoms, which would miss much of it if it is s-like.", "No self-trapped electron was found. From the likeliest starting structure it spread too far to count as localised in both functionals, even when the forces that it exerts on the atoms were artificially increased. So the trapping energy is given as 0. A large polaron, wider than the cell, isn't ruled out.", "The remaining notes are on the crystal's structure and ground state.", "Learned potentials relaxed some other structures of this formula and put them higher, and DFT didn't calculate them, so one may still be lower."]}, "run_times": {"this_property": ["Our DFT code, r²SCAN single point (16 atoms, 30 k-points): 12 s on 4 vCPUs (AMD EPYC).", "Our DFT code, r²SCAN DFPT Γ-point phonons, permittivity and Born charges with their ground state (16 atoms, 40 k-points, further k-points of its own for the field's response): 3.3 min on 16 vCPUs (AMD EPYC).", "pydefect, finite-size charge corrections: 2 s on 4 vCPUs (AMD EPYC)."]}}